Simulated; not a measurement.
{"formula": "KAg5F8", "space_group": "P1", "property": "magnetic ground state among collinear orders", "method": {"name": "r²SCAN", "program": "dft", "known_error": "On insulators without a U in our tests, it told rightly whether a magnet has a net moment or is an antiferromagnet in 124 of 135, missed measured ordered moments by 0.4 μB on average, and gave an order to 9 of 22 that really have none. Its competing phases and elements may have used any of our builds. Put on one zero, their energies agreed within 0.13 meV per atom in nine of ten, but about one magnetic run in fifty ended in another state."}, "notes": ["The moments are spins alone, and a site's is that within a sphere whose radius is about 0.4 of its atom's shortest bond.", "A label such as Ag2 counts that element's sites, in the structure's order."], "caution": "Some of these results are doubtful; see the notes after them.", "structure": {"cell": {"a": 3.425, "b": 6.801, "c": 9.498, "alpha": 78, "beta": 79.03, "gamma": 86.04}, "sites": [["K", "1a", 0, 0, 0], ["Ag", "1a", 0.1117, 0.3543, 0.6743], ["Ag", "1a", 0.1083, 0.829, 0.6307], ["Ag", "1a", 0.4828, 0.5, 1.002], ["Ag", "1a", 0.72, 0.1847, 0.3735], ["Ag", "1a", 0.7791, 0.6716, 0.3315], ["F", "1a", 0.1353, 0.6945, 0.8659], ["F", "1a", 0.1614, 0.9478, 0.3637], ["F", "1a", 0.262, 0.4073, 0.3938], ["F", "1a", 0.4606, 0.7278, 0.1281], ["F", "1a", 0.5276, 0.2755, 0.8711], ["F", "1a", 0.6394, 0.6008, 0.5891], ["F", "1a", 0.6273, 0.0941, 0.6073], ["F", "1a", 0.8236, 0.2961, 0.1426]], "relaxed_in": "r²SCAN", "starting_structure": "a calculated one from the Alexandria database"}, "values": {"magnetic_order": "antiferromagnetic", "kind_of_order_is_decided_in_this_method": true, "net_moment_μB_per_formula_unit": 0.0, "site_moments_μB": {"Ag2": [0.09, -0.09], "Ag3": [0.42, -0.42], "Ag4": [0.46, -0.46], "Ag5": [0.04, -0.04], "F1": [0.11, -0.11], "F2": [0.08, -0.08], "F3": [0.1, -0.1], "F4": [0.08, -0.08], "F5": [0.08, -0.08], "F7": [0.08, -0.08]}, "list_of_orders": [{"order": "the ground state's order (spins opposed in all of the Ag3–Ag3 pairs at 3.43 Å, all of the Ag3–Ag4 pairs at 3.89 Å, all at 6.52 Å and none at 6.55 Å)", "energy_meV_per_magnetic_atom": -9.9}, {"order": "spins opposed in none of the Ag3–Ag3 pairs at 3.43 Å, all of the Ag3–Ag4 pairs at 3.89 Å, none at 6.52 Å and none at 6.55 Å", "energy_meV_per_magnetic_atom": -8.5}, {"order": "spins opposed in none of the Ag3–Ag3 pairs at 3.43 Å, all of the Ag3–Ag4 pairs at 3.89 Å, all at 6.52 Å and all at 6.55 Å", "energy_meV_per_magnetic_atom": -8.3}, {"order": "parallel spins", "energy_meV_per_magnetic_atom": 0}]}, "ground_state": {"method": "r²SCAN", "program": "dft", "energy_above_hull_meV_per_atom": 28}, "notes_on_the_results": {"notes": ["By their coarse meshes of k-points, the list's energies can be several meV off.", "The crystal's relaxation moved far from the starting structure.", "Spins are opposed in all of the Ag3–Ag3 pairs at 3.43 Å and in all of the Ag4–Ag4 pairs at 3.43 Å. The spins form (1 −1 0) layers 1.3 to 1.6 Å apart, two up and two down.", "This is the lowest state found from 16 collinear starts. The list's distances and energies, per magnetic atom, are from rougher runs with fewer k-points, on the structure relaxed from parallel spins. With the two compared states relaxed and with the full k-points, this state lies 14.0 meV per magnetic atom below parallel spins. The list leaves out further states, from +1.2 up. The atoms that count as magnetic here are 2/5 of the Ag.", "Without a U, the gap in r²SCAN of a compound with moments on an open d shell can be several times too narrow."]}}